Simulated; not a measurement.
{"formula": "YClF2", "space_group": "Cmcm", "property": "relaxed structure and formation energy", "method": {"name": "r²SCAN", "program": "dft", "known_error": "On oxides and halides in our tests, it missed measured formation enthalpies by 0.07 eV per atom and volumes by 1% on average. Its competing phases and elements may have used any of our builds. Put on one zero, their energies agreed within 0.13 meV per atom in nine of ten, but about one magnetic run in fifty ended in another state."}, "notes": ["A learned potential took the relaxation's first steps, and DFT finished it. No distortion of lower symmetry was looked for, except any that an order of spins or orbitals brings, so the crystal may be unstable against one.", "The hull is built from a list of measured and predicted phases of these elements, in the same method. Most of those were relaxed by a learned potential and then loosely by DFT, which in a few left the potential's cell as it was.", "In our tests the cohesive energies of 22 transition metals missed by 0.4 eV per atom on average, and a compound carries its elements' errors in proportion.", "The formation energy is relative to hcp Y (ferromagnetic in r²SCAN, unlike the real metal; the moments lower that metal by about 40 meV per Y atom), Cl₂ molecules and F₂ molecules.", "Our list of phases has no other structure of this formula, so none was compared.", "The gap of a halide in r²SCAN is typically 25 to 35% too narrow, by our tests."], "structure": {"cell": {"a": 3.724, "b": 9.858, "c": 6.859}, "sites": [["Y", "4c", 0, 0.2391, 0.25], ["Cl", "4c", 0, 0.9544, 0.25], ["F", "8f", 0, 0.319, 0.5675]], "relaxed_in": "r²SCAN", "before_relaxation": {"source": "a calculated one, made by putting other elements into a structure from the Materials Project or the Crystallography Open Database and relaxing it with the learned potential PET-OMat", "space_group": "Cmcm", "cell": {"a": 3.742, "b": 9.898, "c": 6.965}, "sites": [["Y", "4c", 0, 0.2417, 0.25], ["Cl", "4c", 0, 0.9554, 0.25], ["F", "8f", 0, 0.3182, 0.5688]]}}, "values": {"formation_energy_eV_per_atom": -3.86, "energy_above_hull_meV_per_atom": 6, "cohesive_energy_eV_per_atom": 5.65, "band_gap_eV": 5.58, "gap_is_direct": false, "least_direct_gap_eV": 5.71, "density_g_per_cm3": 4.28, "volume_Å3_per_atom": 15.74, "magnetic_order": "none", "dimensions_of_bonding": 3, "is_polar": false, "nearest_neighbours_Å": {"Y–F": 2.32, "Y–Cl": 2.81}, "neighbours": {"Y": "6 F at 2.32 Å and 3 Cl (1 at 2.81 and 2 at 2.82 Å)", "Cl": "3 Y (1 at 2.81 and 2 at 2.82 Å)", "F": "3 Y at 2.32 Å"}, "shortest_distances_of_other_pairs_Å": {"Y–Y": 3.72}, "lowest_mixture_of_other_formulas": [{"formula": "YF3", "space_group": "Pnma", "share_of_atoms": 0.667, "formation_energy_eV_per_atom": -4.486, "structure_is_from": "the Materials Project"}, {"formula": "YCl3", "space_group": "C2/m", "share_of_atoms": 0.333, "formation_energy_eV_per_atom": -2.627, "structure_is_from": "the Materials Project"}], "energy_above_that_mixture_meV_per_atom": 6}, "notes_on_the_results": {"notes": ["Through its 3 Cl and 6 F, Y shares faces with 2 Y, edges with 4 Y, and corners with 4 Y.", "No moments survive from a start with parallel spins.", "The band gap is indirect, from a point near k = (0.34, 0, 0) to the zone-boundary point k = (0, 1, 0). The least direct gap lies at the zone-boundary point k = (0, 1, 0). Here k is in the reciprocal axes of the conventional cell."]}, "run_times": {"relaxation_and_ground_state": ["r²SCAN single point, 2 runs (8 atoms): 7 s (288 k-points) and 10 s (72 k-points, spin-polarised) on 4 vCPUs (Intel Xeon 6975P-C).", "r²SCAN relaxation (8 atoms, 72 k-points, 6 steps): 10 s on 4 vCPUs (Intel Xeon 6975P-C).", "r²SCAN single point with band energies, 2 runs (8 atoms, 72 k-points): 5 s (bands at 11 k-points) and 13 s (bands at 100 k-points) on 4 vCPUs (Intel Xeon 6975P-C).", "Together these used 3.0 vCPU-minutes."]}}